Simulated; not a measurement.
{"formula": "SrFe2As2", "space_group": "I4/mmm", "property": "the electronic and static permittivities, Born charges and optical vibrations at Γ", "method": {"name": "the dielectric response, starting from the crystal as relaxed in HSE06+D3", "program": "our DFT code", "as_run": ["Our DFT code calculated the response to a field and the vibrations at Γ by perturbation theory in HSE06+D3, for the relaxed crystal, in its magnetic order and averaged over that order's domains. The force constants come from a coarser k-mesh than usual, on which soft polar vibrations come out too soft."], "in_general": "Perturbation theory gives the electronic permittivity and, except in most magnets, the Born charges. Where it can't take the ground state's functional, another stands in. Harmonic vibrations give the ions' part. Against measurements, r²SCAN's electronic permittivity was typically 5% off (HSE06's 2%), at worst 31% high or 66% low, and the top frequency 3%. Across 120 crystals, r²SCAN's static permittivity was typically 4% off below 20, and 21% above. Our DFT code gives the electrons' response and force constants. A repeat uses VASP. Our own scripts take slopes where runs give only forces or Berry phases, impose symmetry and sum rules, find the modes, and apply Gonze and Lee's formulas."}, "notes": ["Our DFT code calculated the response to a field and the vibrations at Γ by perturbation theory in HSE06+D3, for the relaxed crystal, in its magnetic order and averaged over that order's domains. The force constants come from a coarser k-mesh than usual, on which soft polar vibrations come out too soft."], "caution": "Some of these results are doubtful; see the notes after them.", "values": {"electronic_permittivity": null, "static_permittivity": null, "refractive_index": null, "birefringence": null, "lowest_optical_vibration_at_Γ_in_cm⁻¹": null, "highest_vibration_at_Γ_without_the_longitudinal_shift_in_cm⁻¹": null, "highest_vibration_at_Γ_with_the_longitudinal_shift_in_cm⁻¹": null}, "structure": {"cell": {"a": 3.925, "c": 12.67}, "sites": [["Sr", "2a", 0, 0, 0], ["Fe", "4d", 0, 0.5, 0.25], ["As", "4e", 0, 0, 0.3657]], "relaxed_in": "HSE06+D3", "starting_structure": "a measured one from the Crystallography Open Database"}, "notes_on_the_results": {"notes": ["This tool's values are printed only as calculated, and are too unsure to count as results. The response to a field didn't converge with the k-points of our usual mesh, and a run on a finer one gave no result. It has a soft vibration that may be polar, which may need a finer k-mesh than is used for a cell of this size.", "Electronic permittivity ε∞, with the ions held: 117.36 in the plane of a and b and 12.31 along c, with a mean of 82.35. Well below the gap and above the vibrations, the mean gives a refractive index of 9.074, and the birefringence is 7.325, with the lower index for a field along c.", "Born charges in e, as means over directions: Sr +6.63 (principal values +4.21, +7.84 and +7.84), Fe −8.57 (principal values −12.98, −12.98 and +0.24), As +5.26 (principal values −2.35, +9.06 and +9.06).", "The static permittivity is too unsure to count as a result. A vibration at Γ is imaginary, at 122i cm⁻¹, so in HSE06+D3 the crystal would distort, unless zero-point motion or heat holds it. The ions' response holds only at a minimum. Moving the atoms along the vibration at 122i cm⁻¹ would lower the space group to Imm2 or Fmm2, or further, depending on how its components are combined. From the electrons and the real vibrations alone, the static permittivity would be 131 in the plane of a and b and 24.6 along c, with a mean of 95.3.", "Optical vibrations at Γ, without the longitudinal shift, in cm⁻¹: 122i* (×2), 112*, 129 (×2), 137* (×2), 202, 208, 263 (×2), 266*. Those marked * are infrared-active. The lowest one's kinetic energy is 66% Fe, 22% Sr and 12% As, and the highest one's 61% Fe and 38% As. With the field that a long polar wave brings, the highest frequency in any direction is 271 cm⁻¹, and that vibration's kinetic energy is 56% Fe and 44% As."], "on_the_method": {"caveats": ["This tool's values are printed only as calculated, and are too unsure to count as results. The response to a field didn't converge with the k-points of our usual mesh, and a run on a finer one gave no result. It has a soft vibration that may be polar, which may need a finer k-mesh than is used for a cell of this size.", "The static permittivity is too unsure to count as a result. A vibration at Γ is imaginary, at 122i cm⁻¹, so in HSE06+D3 the crystal would distort, unless zero-point motion or heat holds it."]}}, "run_times": {"this_calculation": ["Our DFT code, HSE06+D3 DFPT Γ-point phonons with their ground state (10 atoms, 3×3×3 k-mesh, spin-polarised): 18 min on 32 vCPUs (AMD EPYC).", "Our DFT code, HSE06 single point (10 atoms, 48 k-points, spin-polarised): 27 s on 16 vCPUs (AMD EPYC).", "Our DFT code, HSE06 DFPT permittivity and Born charges with their ground state (10 atoms, 48 k-points, spin-polarised): 50 min on 32 vCPUs (Intel Xeon).", "Our DFT code, HSE06 DFPT permittivity and Born charges with their ground state, unfinished (10 atoms, 216 k-points, spin-polarised): 10 h on 32 vCPUs (AMD EPYC).", "Together these used 356 vCPU-hours."]}}